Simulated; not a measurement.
{"formula": "HfSeS", "space_group": "P3m1", "property": "infrared spectrum", "method": {"name": "r²SCAN+rVV10, from the harmonic vibrations at Γ and the Born charges, with the response to a field in r²SCAN", "program": "dft", "known_error": "In our tests of r²SCAN on 200 measured infrared and Raman lines of 41 crystals, half of the frequencies were within 1.6% and nine in ten within 7%, soft ones worst, but no intensity was compared with a measurement."}, "notes": ["By symmetry, the optical modes are 2A1 + 2E, seen in both Raman and infrared spectra.", "Only a few kinds of bond are examined in naming a mode's motion, so it may also stretch others.", "The lines are at their harmonic, transverse frequencies. Stability away from Γ wasn't calculated. Intensities are areas, averaged over directions and for a mole of the formula as it's written. A relative one has the largest as 100. Brackets give the direction of the field that is absorbed. Only the main shares of the kinetic energy are given.", "The values leave out spin–orbit coupling.", "The remaining notes are on the crystal's structure and ground state.", "With spin–orbit coupling a gap in r²SCAN+rVV10 is usually too narrow, so it needn't be nearer the real one than the gap without."], "caution": "The crystal's structure or ground state is in some doubt; see the notes after the results.", "values": {"infrared_active_lines": 4, "strongest_line_cm-1": 115, "its_intensity_km_per_mol": 938, "total_intensity_km_per_mol": 1525, "highest_polar_longitudinal_frequency_cm-1": 316, "lines": [{"frequency_cm-1": 115, "symmetry": "E (⊥ c)", "relative_intensity": 100, "raman_active": true, "kinetic_energy": "Se 61%, Hf 36%", "motion": "stretches Hf–Se"}, {"frequency_cm-1": 224, "symmetry": "A1 (∥ c)", "relative_intensity": 2, "raman_active": true, "kinetic_energy": "Se 72%, Hf 27%", "motion": "stretches Hf–Se"}, {"frequency_cm-1": 228, "symmetry": "E (⊥ c)", "relative_intensity": 56, "raman_active": true, "kinetic_energy": "S 85%", "motion": "stretches Hf–S"}, {"frequency_cm-1": 306, "symmetry": "A1 (∥ c)", "relative_intensity": 5, "raman_active": true, "kinetic_energy": "S 88%", "motion": "stretches Hf–S"}]}, "structure": {"cell": {"a": 3.69, "c": 6.051}, "sites": [["Hf", "1a", 0, 0, 0], ["Se", "1b", "1/3", "2/3", 0.2655], ["S", "1c", "2/3", "1/3", 0.7708]], "relaxed_in": "r²SCAN+rVV10", "starting_structure": "a calculated one from the Materials Project"}, "ground_state": {"method": "r²SCAN+rVV10", "program": "dft", "energy_above_hull_meV_per_atom": 2, "magnetic_order": "none"}, "notes_on_the_results": {"notes": ["The Born charges, as means over directions and each element's atoms, are 5.04 for Hf, −2.38 for Se and −2.66 for S. A line's dipole needn't follow from the mean Born charges, since their principal values run from 1.80 to 6.66 for Hf, from −3.19 to −0.76 for Se and from −3.47 to −1.05 for S.", "The remaining notes are on the crystal's structure and ground state.", "At its size, the gap in r²SCAN+rVV10 is typically 20 to 40% too narrow, by our tests, and can be under half the real one."]}, "run_times": {"this_property": ["r²SCAN+rVV10 finite-difference Γ-point phonons with their ground state (3 atoms, 243 k-points): 24 s on 4 vCPUs (AMD EPYC).", "r²SCAN DFPT permittivity and Born charges with their ground state (3 atoms, 243 k-points, 1,125-point k-mesh for the density and further k-points of its own for the field's response): 1.8 min on 4 vCPUs (Intel Xeon Platinum 8259CL).", "Together these used 8.7 vCPU-minutes."]}}